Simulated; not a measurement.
{"title": "On α-AlF₃(11-20), one Al atom takes 3 CH₃ in exchange for the surface's halide", "sort": "ligand exchange", "process": "A model of a step in thermal atomic layer etching. Materials and reagents are varied systematically, so this pair needn't be a known or workable etch.", "surface": "α-AlF₃(11-20). The reacting atom is one of the top Al atoms, chosen for its low coordination. It starts with 5 F as neighbours, of which 1 F is terminal.", "notation": "Each energy is that of its equation's right side less the left, so it's negative where energy is released. What isn't in square brackets is a gas.", "series": [{"series": "On fluorides and fluorinated surfaces, a metal atom takes 3 CH₃ in exchange for the surface's halide", "what_changes": "the surface", "here": "α-AlF₃(11-20)"}, {"series": "On surfaces of AlF₃, a metal atom takes 3 CH₃ in exchange for the surface's halide", "what_changes": "the face or the site", "here": "α-AlF₃(11-20)"}, {"series": "On α-AlF₃(11-20), one Al atom takes 3 of an anionic ligand in exchange for the surface's halide", "what_changes": "the ligand", "here": "CH₃"}, {"series": "On α-AlF₃(11-20), one Al atom takes one CH₃ after another", "what_changes": "their number", "here": 3}, {"series": "On fluorides and fluorinated surfaces, a metal atom takes as many CH₃ as its valence", "what_changes": "the surface", "here": "α-AlF₃(11-20)"}], "method": {"slab": "The slab was cut from the crystal, at r²SCAN+rVV10's lattice, as a stoichiometric and nonpolar one whose ending the learned potential PET-MAD chose. Both its sides were relaxed in r²SCAN+rVV10 before its lowest atoms were held. For this record DFT relaxed all but the 20 held atoms of the slab's 128 (Al₃₂F₉₆), in a periodic cell of 11.85 by 12.49 Å at 69° (1.39 nm²) that is 30 Å high.", "dft": "Plane-wave PAW DFT in our DFT code, with a cutoff of 570 eV (around which the plane waves fade out), the Γ point alone, Gaussian smearing of 0.02 eV and a dipole correction. Each gas is one molecule in a box, at the same cutoff. Structures were converged on r²SCAN+rVV10's own forces, to 0.03 eV/Å unless a doubt says otherwise, by our optimiser, in which a learned potential only chooses the next point. Each energy is then a single point with a search for lower electronic states, magnetic ones included. The values in HSE06-D3(BJ), rev-vdW-DF2, RPBE and ωB97M-V are such single points on r²SCAN+rVV10's structures, and not those methods' own minima or saddles. RPBE has no dispersion term, so can put a state that dispersion binds, as it does a large adsorbed molecule, far too high.", "search": "Each changed surface was searched with the potential PET-MAD-S 1.6, learned from r²SCAN without spin, with D3(BJ) added, in 432 to 480 relaxations from random starts, short hot dynamics, ligands placed anew and hops of anions. Only forms in which every ligand is whole and bonded to the reacting atom, and no other metal atom has moved by over 1.6 Å, were counted. Those counts include a deeper search, from new starts and with more moves of anions, for the surface with 2 CH₃ on its Al atom and 2 F fewer, the surface with 3 CH₃ on its Al atom and 3 F fewer and the surface without its Al atom and 3 F. The vacancy was also searched without the limit on moves. Molecules' shapes and spins were searched with the learned potential OrbMol-v2. DFT relaxed the lowest one or few of each, and its own lowest is given. A lower form may exist.", "crystal": "The bulk crystal is AlF₃ in the space group R-3c, relaxed in r²SCAN+rVV10, with a 5×5×5 mesh of k-points."}, "known_errors": ["This sort missed our check against the temperatures at which chlorosilanes and TiCl₄ begin to etch fluoride powders, which tests only an order. Over 17 cases, the energy of an atom's whole removal from one flat face in r²SCAN+rVV10 put 28 of 38 like pairs (74%) in the measured order, where the mark was 75% and chance gives 50%. Those cases rest on seven slabs, and no other ligand or sort of surface was tested.", "A search with twice the effort and another seed led DFT to a form of one of the changed surfaces over 0.1 eV lower in 11 of 46 repeated cases (by up to 1.33 eV). Those repeats were made without any deeper search. On halides, slabs with 1.5 to 2.1 times the atoms changed 12 cases' energies by 0.076 eV on average (2.1% of their mean size), and by at most 0.22. VASP, on the same structures and where it found the same total moments, changed 26 cases' energies by 0.035 eV on average (1.3% of their mean size), and by at most 0.18. A finer k-mesh changed 24 cases' energies by 0.007 eV on average (0.2% of their mean size), and by at most 0.08.", "With two or more ligands on the atom, one search alone can miss a far lower form. ", "Molecules and crystals passed our check of the changes between like cases, against measured or tabulated enthalpies, which include the vibrations that these energies lack. r²SCAN+rVV10's mean errors, with their shares of the enthalpies' mean size, were 0.17 eV (5%) for 19 sublimations of halides, 0.10 eV (9%) for 13 gaseous dimers and adducts, 0.31 eV (33%) for 9 gas reactions that each exchange two to four F for Cl (half of it from InF₃ alone) and 0.33 eV (35%) for 4 reactions that form gaseous acetylacetonates. In the first two groups its values mostly lie above the enthalpies. On r²SCAN+rVV10's structures the four shares were 4, 8, 50 and 52% in HSE06-D3(BJ); 11, 10, 39 and 46% in rev-vdW-DF2; 43, 42, 41 and 53% in RPBE; 4, 5, 35 and 24% in ωB97M-V.", "Energies are electronic ones, extrapolated to no smearing, with no zero-point, thermal or entropy terms and no spin–orbit coupling. They hold for this slab and coverage, and the slab's size wasn't varied for this case.", "These are differences between minima. No barrier was calculated, nor any decomposition of the ligands, and each gas is the one written molecule, though some would condense or form larger ones."], "values": [{"quantity": "energy to take up the last ligand from its acid", "definition": "[the surface with 2 CH₃ on its Al atom and 2 F fewer] + CH₄ → [the surface with 3 CH₃ on its Al atom and 3 F fewer] + HF", "eV": {"r²SCAN+rVV10": 2.67, "HSE06-D3(BJ)": 2.47, "rev-vdW-DF2": 2.54, "RPBE": 2.65, "ωB97M-V": 2.59}, "agreement": "The 4 methods with dispersion agree on the sign, and span 0.20 eV, or 7% of r²SCAN+rVV10's value. RPBE, without dispersion, has the same sign as r²SCAN+rVV10."}, {"quantity": "energy for the atom to leave with its ligands", "definition": "[the surface with 3 CH₃ on its Al atom and 3 F fewer] → [the surface without its Al atom and 3 F] + Al(CH₃)₃", "eV": {"r²SCAN+rVV10": 2.24, "HSE06-D3(BJ)": 1.99, "rev-vdW-DF2": 1.72, "RPBE": 0.16, "ωB97M-V": 2.12}, "agreement": "The 4 methods with dispersion agree on the sign, and span 0.52 eV, or 23% of r²SCAN+rVV10's value. RPBE, without dispersion, has the same sign as r²SCAN+rVV10."}, {"quantity": "energy for the atom to leave as its plain halide", "definition": "[the starting surface] → [the surface without its Al atom and 3 F] + AlF₃", "eV": {"r²SCAN+rVV10": 4.28, "HSE06-D3(BJ)": 3.91, "rev-vdW-DF2": 3.52, "RPBE": 2.24, "ωB97M-V": 4.06}, "agreement": "The 4 methods with dispersion agree on the sign, and span 0.76 eV, or 18% of r²SCAN+rVV10's value. RPBE, without dispersion, has the same sign as r²SCAN+rVV10."}, {"quantity": "energy of the whole removal from this site", "definition": "[the starting surface] + 3 CH₄ → [the surface without its Al atom and 3 F] + Al(CH₃)₃ + 3 HF", "eV": {"r²SCAN+rVV10": 10.25, "HSE06-D3(BJ)": 9.48, "rev-vdW-DF2": 9.25, "RPBE": 7.84, "ωB97M-V": 9.84}, "agreement": "The 4 methods with dispersion agree on the sign, and span 1.00 eV, or 10% of r²SCAN+rVV10's value. RPBE, without dispersion, has the same sign as r²SCAN+rVV10."}, {"quantity": "energy of the vacancy's healing", "definition": "[the surface without its Al atom and 3 F] → [the surface without its Al atom and 3 F, with its other metal atoms free to change sites]", "eV": {"HSE06-D3(BJ)": -0.85, "rev-vdW-DF2": -0.84, "RPBE": -0.67, "ωB97M-V": -0.92}}, {"quantity": "energy of the whole removal from the bulk crystal", "definition": "[one Al atom's share of the bulk crystal] + 3 CH₄ → Al(CH₃)₃ + 3 HF", "eV": {"r²SCAN+rVV10": 9.4, "HSE06-D3(BJ)": 8.71, "rev-vdW-DF2": 8.56, "RPBE": 7.42, "ωB97M-V": 9.04}, "agreement": "The 4 methods with dispersion agree on the sign, and span 0.84 eV, or 9% of r²SCAN+rVV10's value. RPBE, without dispersion, has the same sign as r²SCAN+rVV10."}, {"quantity": "dimerisation energy of the product", "definition": "2 Al(CH₃)₃ → (Al(CH₃)₃)₂", "eV": {"r²SCAN+rVV10": -1.12, "HSE06-D3(BJ)": -1.05, "rev-vdW-DF2": -0.88, "RPBE": -0.45, "ωB97M-V": -0.97}, "agreement": "The 4 methods with dispersion agree on the sign, and span 0.24 eV, or 21% of r²SCAN+rVV10's value. RPBE, without dispersion, has the same sign as r²SCAN+rVV10."}, {"quantity": "energy to take up the last ligand from another reagent", "definition": "[the surface with 2 CH₃ on its Al atom and 2 F fewer] + Al(CH₃)₃ → [the surface with 3 CH₃ on its Al atom and 3 F fewer] + AlF(CH₃)₂", "eV": {"r²SCAN+rVV10": 0.5, "HSE06-D3(BJ)": 0.43, "rev-vdW-DF2": 0.44, "RPBE": 0.59, "ωB97M-V": 0.48}, "agreement": "The 4 methods with dispersion agree on the sign, and span 0.07 eV, or 14% of r²SCAN+rVV10's value. RPBE, without dispersion, has the same sign as r²SCAN+rVV10."}, {"quantity": "energy of the whole removal from this site by that reagent", "definition": "[the starting surface] + 2 Al(CH₃)₃ → [the surface without its Al atom and 3 F] + 3 AlF(CH₃)₂", "eV": {"r²SCAN+rVV10": 3.74, "HSE06-D3(BJ)": 3.37, "rev-vdW-DF2": 2.95, "RPBE": 1.66, "ωB97M-V": 3.5}, "agreement": "The 4 methods with dispersion agree on the sign, and span 0.79 eV, or 21% of r²SCAN+rVV10's value. RPBE, without dispersion, has the same sign as r²SCAN+rVV10."}], "notes": ["In the search for the surface with 2 CH₃ on its Al atom and 2 F fewer, the learned potential met a form 1.51 eV below its own lowest, in which a ligand was no longer bonded to the reacting atom, and which DFT didn't calculate. That form was passed over, so the state may be metastable.", "In the search for the surface with 3 CH₃ on its Al atom and 3 F fewer, the learned potential met a form 1.22 eV below its own lowest, in which a ligand was no longer bonded to the reacting atom, and which DFT didn't calculate. That form was passed over, so the state may be metastable.", "With 3 CH₃, the Al atom has moved 2.2 Å from its site, and is already partly removed.", "The energies of leaving and removal are to the vacancy at the atom's own site. Adding the energy of healing gives them once its neighbours have moved."], "states": {"about": "All of these are r²SCAN+rVV10's, unless a key names another method. An atom's number is its place in the cell, and a bonded neighbour is any atom within about 1.3 times the sum of the covalent radii. A slab's gap and edges are those of the whole thin slab at its k-points, surface states and underside included, so they aren't the material's own. Where a molecule has no bound empty level, its LUMO is a state of its box. The dipole is the whole cell's, and is positive where its positive end is on top. Numbers differ from state to state. Positions are those of the reacting atom, its ligands and their bonded neighbours, or of the atoms around a vacancy, with the vacuum along +z.", "each": [{"state": "the starting surface", "formula": "Al₃₂F₉₆", "bonded_neighbours_Å": {"Al32": "F117 1.64, F90 1.76, F87 1.79, F86 1.81, F102 1.83"}, "bonds_that_tie_it_to_the_surface_Å": {"Al32": [1.76, 1.79, 1.81, 1.83]}, "bader_charges_e": {"Al32": 2.65}, "gap_eV": {"r²SCAN+rVV10": 7.12, "HSE06-D3(BJ)": 8.54}, "band_edges_from_the_vacuum_eV": {"r²SCAN+rVV10": {"highest_filled": -10.54, "lowest_empty": -3.43}, "HSE06-D3(BJ)": {"highest_filled": -11.74, "lowest_empty": -3.2}}, "dipole_e_Å": 0.0, "positions_Å": "Al32 2.21 5.83 14.37; F86 1.20 7.26 14.83; F87 0.74 5.15 13.60; F90 2.78 6.72 12.96; F102 3.07 4.34 13.75; F117 3.17 5.92 15.69"}, {"state": "the surface with 2 CH₃ on its Al atom and 2 F fewer", "formula": "Al₃₂C₂H₆F₉₄", "other_starts_relaxed_by_dft_lie_higher_by_eV": [0.0, 0.03, 0.27], "bonded_neighbours_Å": {"Al32": "F87 1.85, F86 1.88, C131 1.93, C127 1.94"}, "bonds_that_tie_it_to_the_surface_Å": {"Al32": [1.85, 1.88]}, "ligands'_bonds_to_metal_atoms_Å": ["CH₃: C127–Al32 1.94", "CH₃: C131–Al32 1.93"], "rise_from_its_starting_place_Å": 0.92, "bader_charges_e": {"Al32": 2.47, "C127": -0.72, "C131": -0.76, "sum over the ligands": -1.49}, "gap_eV": {"r²SCAN+rVV10": 4.43, "HSE06-D3(BJ)": 5.28}, "dipole_e_Å": 0.69}, {"state": "the surface with 3 CH₃ on its Al atom and 3 F fewer", "formula": "Al₃₂C₃H₉F₉₃", "other_starts_relaxed_by_dft_lie_higher_by_eV": [0.0, 0.05, 0.06], "bonded_neighbours_Å": {"Al32": "F85 1.87, C126 1.93, C130 1.94, C134 2.23"}, "bonds_that_tie_it_to_the_surface_Å": {"Al32": [1.87]}, "ligands'_bonds_to_metal_atoms_Å": ["CH₃: C126–Al32 1.93", "CH₃: C130–Al32 1.94", "CH₃: C134–Al16 2.06, C134–Al32 2.23"], "rise_from_its_starting_place_Å": 1.61, "bader_charges_e": {"Al32": 2.41, "C126": -0.76, "C130": -0.76, "C134": -0.92, "sum over the ligands": -2.26}, "gap_eV": {"r²SCAN+rVV10": 4.59, "HSE06-D3(BJ)": 5.43}, "band_edges_from_the_vacuum_eV": {"r²SCAN+rVV10": {"highest_filled": -7.1, "lowest_empty": -2.51}, "HSE06-D3(BJ)": {"highest_filled": -7.74, "lowest_empty": -2.3}}, "dipole_e_Å": 0.99, "positions_Å": "Al16 0.19 4.44 12.21; Al32 0.84 6.35 15.98; F85 0.60 8.13 15.48; C126 2.71 6.24 16.48; H127 2.99 5.24 16.80; H128 3.35 6.52 15.65; H129 2.94 6.92 17.32; C130 -0.78 6.05 17.01; H131 -1.04 4.99 17.10; H132 -0.69 6.45 18.02; H133 -1.64 6.56 16.56; C134 0.60 5.24 14.06; H135 -0.40 5.58 14.33; H136 1.35 5.99 13.82; H137 0.95 4.41 14.69"}, {"state": "CH₄", "formula": "CH₄", "bonded_neighbours_Å": {"H1": "C2 1.09"}, "bader_charges_e": {"H1": -0.01, "C2": 0.02}}, {"state": "HF", "formula": "HF", "bonded_neighbours_Å": {"H1": "F2 0.92"}, "bader_charges_e": {"H1": 0.72, "F2": -0.72}}, {"state": "the surface without its Al atom and 3 F", "formula": "Al₃₁F₉₃", "other_starts_relaxed_by_dft_lie_higher_by_eV": [0.06, 0.1, 0.26, 0.53], "bonded_neighbours_Å": {"F113": "Al21 1.68", "F85": "Al16 1.67", "Al21": "F113 1.68, F88 1.82, F90 1.83, F87 1.83, F101 1.85, F89 1.87", "Al30": "F112 1.61, F73 1.71, F83 1.71, F108 1.75", "Al24": "F116 1.61, F106 1.71, F98 1.71, F104 1.71"}, "gap_eV": {"r²SCAN+rVV10": 6.67, "HSE06-D3(BJ)": 8.06}, "dipole_e_Å": 0.44, "positions_Å": "Al21 15.94 7.26 12.10; Al24 15.96 2.72 14.42; Al30 12.26 8.63 14.19; F85 12.39 5.20 13.55; F113 14.55 6.82 12.94"}, {"state": "Al(CH₃)₃", "formula": "AlC₃H₉", "bonded_neighbours_Å": {"Al1": "C2 1.95, C10 1.95, C6 1.95"}, "bader_charges_e": {"Al1": 2.35, "C2": -0.75, "C6": -0.75, "C10": -0.75}, "homo_lumo_gap_eV": {"r²SCAN+rVV10": 5.76, "HSE06-D3(BJ)": 6.41}, "positions_Å": "Al1 8.61 8.16 8.60; C2 8.59 7.18 6.91; H3 7.78 6.46 6.83; H4 8.52 7.86 6.05; H5 9.53 6.63 6.78; C6 7.42 7.62 10.05; H7 7.60 6.58 10.34; H8 7.52 8.23 10.95; H9 6.37 7.66 9.74; C10 9.84 9.66 8.85; H11 9.34 10.53 9.27; H12 10.62 9.39 9.57; H13 10.35 9.97 7.93"}, {"state": "AlF₃", "formula": "AlF₃", "bonded_neighbours_Å": {"Al1": "F4 1.63, F3 1.63, F2 1.63"}, "bader_charges_e": {"Al1": 2.6, "F4": -0.87}}, {"state": "the surface without its Al atom and 3 F, with its other metal atoms free to change sites", "formula": "Al₃₁F₉₃", "other_starts_relaxed_by_dft_lie_higher_by_eV": [0.0, 0.1], "bonded_neighbours_Å": {"F88": "Al30 1.76, Al21 1.79", "F85": "Al16 1.80, Al30 1.84", "Al30": "F113 1.63, F88 1.76, F73 1.78, F85 1.84, F83 1.87", "F100": "Al24 1.64", "Al27": "F111 1.62, F108 1.68, F109 1.72, F107 1.72"}, "gap_eV": {"r²SCAN+rVV10": 6.77, "HSE06-D3(BJ)": 8.18}, "dipole_e_Å": 0.13}, {"state": "(Al(CH₃)₃)₂", "formula": "Al₂C₆H₁₈", "bonded_neighbours_Å": {"Al1": "C6 1.95, C2 1.96, C15 2.13, C10 2.13", "Al14": "C23 1.95, C19 1.95, C15 2.13, C10 2.13"}, "bader_charges_e": {"Al1": 2.39, "Al14": 2.39, "C23": -0.72}}, {"state": "AlF(CH₃)₂", "formula": "AlC₂H₆F", "bonded_neighbours_Å": {"Al1": "F2 1.66, C3 1.94, C7 1.94"}, "bader_charges_e": {"Al1": 2.41, "F2": -0.89, "C7": -0.77}}]}, "run_times": ["r²SCAN+rVV10 relaxation in our DFT code, with the learned potential PET-MAD choosing the steps, 17 runs (124 to 137 atoms): 43 to 856 s each on 16 vCPUs (AMD EPYC, Intel Xeon).", "r²SCAN+rVV10 single point in our DFT code, with a search for lower electronic states, 17 runs (124 to 137 atoms): 50 to 216 s each on 16 vCPUs (AMD EPYC, Intel Xeon, Intel Xeon 6975P-C).", "search for low forms with the learned potential PET-MAD and D3(BJ), 9 runs (124 to 137 atoms): 1,022 to 4,382 s each on 16 vCPUs (AMD EPYC, Intel Xeon).", "search for low forms with the learned potential PET-MAD and D3(BJ) (128 atoms): 2,065 s on 32 vCPUs (Intel Xeon).", "rev-vdW-DF2 single point in our DFT code, with a search for lower electronic states, 5 runs (124 to 137 atoms): 34 to 101 s each on 16 vCPUs (AMD EPYC, AMD EPYC 9755, Intel Xeon).", "RPBE single point in our DFT code, with a search for lower electronic states, 5 runs (124 to 137 atoms): 24 to 78 s each on 16 vCPUs (AMD EPYC, Intel Xeon).", "HSE06-D3(BJ) single point in our DFT code, with a search for lower electronic states, 4 runs (124 to 134 atoms): 11 to 13 s each on one H200.", "ωB97M-V single point in our DFT code, with a search for lower electronic states, 4 runs (124 to 134 atoms): 23 to 42 s each on one H200.", "HSE06-D3(BJ) single point in our DFT code, with a search for lower electronic states (137 atoms): 510 s on 16 vCPUs (Intel Xeon).", "ωB97M-V single point in our DFT code, with a search for lower electronic states (137 atoms): 1,221 s on 16 vCPUs (Intel Xeon).", "search for a molecule's low forms with the learned potential OrbMol-v2, 6 runs (2 to 25 atoms): 12 to 242 s each on 8 vCPUs (AMD EPYC).", "r²SCAN+rVV10 relaxation of a molecule in our DFT code, with the learned potential OrbMol-v2 choosing the steps, 6 runs (2 to 26 atoms): 12 to 42 s each on 16 vCPUs (AMD EPYC).", "r²SCAN+rVV10 single point of a molecule in our DFT code, with a search for lower electronic states, 6 runs (2 to 26 atoms): 29 to 67 s each on 8 vCPUs (AMD EPYC).", "rev-vdW-DF2 single point of a molecule in our DFT code, with a search for lower electronic states, 6 runs (2 to 26 atoms): 18 to 33 s each on 8 vCPUs (AMD EPYC).", "RPBE single point of a molecule in our DFT code, with a search for lower electronic states, 6 runs (2 to 26 atoms): 9 to 19 s each on 8 vCPUs (AMD EPYC).", "HSE06-D3(BJ) single point of a molecule in our DFT code, with a search for lower electronic states, 5 runs (2 to 13 atoms): 19 to 41 s each on 8 vCPUs (AMD EPYC).", "ωB97M-V single point of a molecule in our DFT code, with a search for lower electronic states, 3 runs (2 to 5 atoms): 63 to 72 s each on 8 vCPUs (AMD EPYC).", "a run of our DFT code that needed more memory, 2 runs (10 to 13 atoms): 31 to 49 s each on 8 vCPUs (AMD EPYC).", "ωB97M-V single point of a molecule in our DFT code, with a search for lower electronic states, 3 runs (10 to 26 atoms): 17 to 19 s each on one H200.", "HSE06-D3(BJ) single point of a molecule in our DFT code, with a search for lower electronic states (26 atoms): 14 s on one H200.", "r²SCAN+rVV10 single point of the bulk crystal in our DFT code, with a search for lower electronic states (8 atoms): 4 s on 16 vCPUs (AMD EPYC).", "rev-vdW-DF2 single point of the bulk crystal in our DFT code, with a search for lower electronic states (8 atoms): 4 s on 16 vCPUs (AMD EPYC).", "RPBE single point of the bulk crystal in our DFT code, with a search for lower electronic states (8 atoms): 3 s on 16 vCPUs (AMD EPYC).", "HSE06-D3(BJ) single point of the bulk crystal in our DFT code, with a search for lower electronic states (8 atoms): 42 s on 16 vCPUs (AMD EPYC).", "ωB97M-V single point of the bulk crystal in our DFT code, with a search for lower electronic states (8 atoms): 23 s on one H200."]}